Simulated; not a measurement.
{"fragment": "HCN", "formula": "CHN", "face": "Co(0001)", "about": "Part of a network of reactions for the thermal atomic layer deposition of Co on itself. The slab was cut from the crystal at rev-vdW-DF2's lattice (a = 2.478, c = 4.003 Å), and is 6.0 Å thick, with its lowest 50% of atoms held. It's a magnet in rev-vdW-DF2, with up to 1.7 μB on an atom, and the learned potentials that proposed its structures take no spin. In rev-vdW-DF2's tests of this slab with Cl, CO and an adatom, a finer k-mesh than the energies' moved an energy of adsorption by up to 0.02 eV (1.2%), a wider cell (where the site was the same) by 0.01 eV (0.7%), and more held layers by 0.02 eV (0.9%), where the percentages are of those energies' mean size. r²SCAN+rVV10 makes the clean slab a stronger magnet than rev-vdW-DF2 does (1.80 μB an atom against 1.67), and can stand apart on it: counted from CH₄ and H₂, it puts a C atom 0.67 eV higher, against at most 0.13 on the pure metals without spin.", "method": "Plane-wave PAW DFT. rev-vdW-DF2 made the structures and vibrations, from starts that learned potentials proposed, and r²SCAN+rVV10, optB88-vdW and RPBE are single points on those structures. optB88-vdW is close kin to rev-vdW-DF2, so their agreement shows little, and RPBE has no dispersion, so it binds large fragments too weakly. A star marks what is adsorbed. Each fragment is alone in its cell on a clean face, where a film that grows is crowded and rough. Energies are electronic, with no zero-point energy unless they say so. The slab is Co64, with its lowest 32 atoms held, in a cell of 0.85 nm² by 22.5 Å, with a dipole correction. Its k-mesh is 2×2 shifted for structures and 3×3 shifted for energies, which are extrapolated from a Gaussian smearing of 0.2 eV. Each energy had a search for lower electronic states. rev-vdW-DF2's also tested for a magnet, and the other methods have spin only where it found one. Free molecules and solids were relaxed in rev-vdW-DF2 too, in cells and meshes of their own, and each method has one cutoff for them and the slab. Atoms count as bonded within 1.22 times the sum of their covalent radii plus 0.1 Å, and hollows of different stacking aren't told apart. Wavenumbers are with the slab held still, so by the reduced mass the stretch of a bond to one of its atoms is too low, by up to about half where that atom is much the lighter.", "search": "The learned potential PET-MAD relaxed 40 starts, which were made by docking it at random sites. It then tried 16 changes to the lowest. Another learned potential relaxed 96 more starts. DFT relaxed 2 of the proposed structures.", "known_errors": ["Against 9 binding energies of H, O and small molecules on Ru, Rh and Ir, derived from measurements, the mean absolute error was 0.33 eV (29% of the mean size) in rev-vdW-DF2, 0.49 (43%) in r²SCAN+rVV10, 0.33 (29%) in optB88-vdW and 0.29 (25%) in RPBE. In rev-vdW-DF2, all of them were too strong. RPBE's error is mostly that of NH₃ and two alkanes, which it binds too weakly or not at all. In rev-vdW-DF2, 7 differences between them of over 0.2 eV (0.61 on average) were 25% off, and 100% had the right sign. So rev-vdW-DF2 missed our pass mark (0.2 eV and 25%, with differences under 50% off and 85% right in sign). Trends between faces are barely tested. No measured case had a halogen, a precursor or a large ligand, or was on Mo or a compound.", "A random 75 early fragments were searched again, about three times as hard and from another seed. In rev-vdW-DF2 that found a state over 0.1 eV lower (3% of a mean formation energy) in 6 of them, by at most 0.8 eV. The larger ones among them had had about 50 to 65 starts on PET-MAD, where later ones have 112."], "adsorption_energy_eV": {"reaction": "HCN(g) → HCN*", "rev-vdW-DF2": -1.91, "r²SCAN+rVV10": -2.08, "optB88-vdW": -1.76, "RPBE": -1.01, "range": "1.07 eV, 63% of their mean size (0.32 eV without RPBE)", "signs": "agree"}, "formation_energy_eV": {"reaction": "CH4(g) + NH3(g) → HCN* + 3 H2(g)", "rev-vdW-DF2": 1.3, "r²SCAN+rVV10": 1.5, "optB88-vdW": 1.34, "RPBE": 2.19, "range": "0.89 eV, 56% of their mean size (0.20 eV without RPBE)", "signs": "agree"}, "desorption": {"about": "Whole, by detailed balance with an ideal gas, assuming that every collision sticks with no barrier, on 15 sites a nm². It may react sooner. The adsorbate's atoms vibrate harmonically on a rigid slab, with imaginary modes and those under 50 cm⁻¹ raised to that, which understates the entropy of what is loosely bound.", "°C": [200, 300, 400], "rev-vdW-DF2_zero_point_change_on_adsorbing_eV": 0.05, "free_energy_of_adsorption_at_10_Pa_eV": {"rev-vdW-DF2": [-0.68, -0.43, -0.18], "r²SCAN+rVV10": [-0.85, -0.6, -0.35], "optB88-vdW": [-0.53, -0.28, -0.02], "RPBE": [0.21, 0.47, 0.72]}, "log10_rate_constant_per_s": {"rev-vdW-DF2": [-3.1, 0.4, 2.8], "r²SCAN+rVV10": [-4.9, -1.1, 1.5], "optB88-vdW": [-1.4, 1.7, 3.9], "RPBE": [6.5, 8.3, 9.5], "range": [11.4, 9.4, 8.0], "range_without_RPBE": [3.5, 2.8, 2.4]}}, "in_rev-vdW-DF2": {"bonded": "C to 3 Co; N to 3 Co", "bonds_to_the_slab_Å": {"C1–Co(s)": [2.04, 2.05, 2.05], "N3–Co(s)": [1.89, 1.96, 1.96]}, "own_bonds_Å": {"C1–H2": 1.1, "C1–N3": 1.32}, "bader_charge_e": -0.86, "bader_charges_e": {"C1": 0.16, "H2": 0.1, "N3": -1.13}, "work_function_eV": {"clean": 5.21, "with_it": 4.89}, "d_band_centre_of_the_bonded_atoms_when_clean_eV": -1.39, "moment_of_the_cell_μB": {"clean": 106.89, "with_it": 105.47}, "largest_move_of_a_slab_atom_Å": 0.12, "wavenumbers_cm-1": "253 259 314 382 445 720 1004 1285 2980", "poses_and_their_eV_above_it_on_the_structures_mesh": [["C to 3 Co; N to 3 Co", 0.0], ["C to 3 Co; N to 3 Co", 0.04]], "structure_Å": "C1 0.00 0.00 1.48; H2 -0.01 -0.44 2.49; N3 0.01 1.31 1.28; Co(s) 0.01 -1.50 0.08; Co(s) -1.33 0.58 0.04; Co(s) 1.34 0.59 0.04; Co(s) 0.00 2.77 0.09"}, "run_times": ["a search for a fragment's poses with the learned potential PET-MAD (67 atoms): 192 s on 16 vCPUs (Intel Xeon).", "relaxations with a learned potential, and not DFT (67 atoms): 8 s on one shared H100.", "rev-vdW-DF2 relaxation of a slab, 3 runs (64 to 67 atoms): 82 to 247 s each on 16 vCPUs (AMD EPYC, Intel Xeon).", "rev-vdW-DF2 single point on a slab, with a search for lower electronic states, 3 runs (64 to 67 atoms): 138 to 294 s each on 16 vCPUs (AMD EPYC, Intel Xeon).", "r²SCAN+rVV10 single point on a slab, with a search for lower electronic states, 2 runs (64 to 67 atoms): 241 to 583 s each on 16 vCPUs (AMD EPYC, Intel Xeon).", "optB88-vdW single point on a slab, with a search for lower electronic states, 2 runs (64 to 67 atoms): 224 to 277 s each on 16 vCPUs (AMD EPYC, Intel Xeon).", "RPBE single point on a slab, with a search for lower electronic states, 2 runs (64 to 67 atoms): 124 to 204 s each on 16 vCPUs (AMD EPYC, Intel Xeon).", "rev-vdW-DF2 force constants of an adsorbate by finite differences in the DFT code (67 atoms): 1,110 s on 16 vCPUs (Intel Xeon)."]}